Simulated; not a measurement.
{"series": "A free film of a compound in the phase polar orthorhombic (Pca2₁) with (111) faces, 5 layers of cations thick, at its crystal's own lattice, with 1 × (H2O taken up) on each face of the cell, with 1 × (H⁺ taken off on the polarisation's positive face and H⁺ added on its negative one) in the cell", "what_changes": "the compound", "about": "These values are gathered from the members' own records, and the series may have further members that aren't given here. A pair of members is compared in the methods that have both. The methods disagree on it if two put it in opposite orders, each by more than any stated margin, and it's otherwise too close to tell if one is within that margin. Signs are counted likewise. A percentage is null where the mean size is within the margin. Agreement between methods doesn't show that they're right.", "quantities": [{"quantity": "the mean surface energy of its two faces, against free H2O at 0 K, in J/m²", "methods_and_checks": ["Single points, in VASP unless another code is named, on r²SCAN+rVV10 structures that the learned potential PET-MAD searched, at 0 K with static nuclei. One-shot HSE06 is HSE06's energy and levels on r²SCAN+rVV10's orbitals, without self-consistency. It hasn't been checked against measurements. A search with twice the effort, from another seed, found a lower form, by over 0.02 J/m², in 3 of 34 films with an ending or moved ions that keep their phase. The largest gain was 0.09 J/m², or 8% of their mean surface energy. The records give the forms so found, but a film with no such start may have missed as much."], "members": [{"member": "HfO2", "r²SCAN+rVV10": 1.014, "r²SCAN": 0.818, "PBEsol": 0.756, "LDA": 0.85, "one-shot HSE06": 0.761}, {"member": "ZrO2", "r²SCAN+rVV10": 0.923, "r²SCAN": 0.744, "PBEsol": 0.709, "LDA": 0.803, "one-shot HSE06": 0.722}, {"member": "Hf0.5Zr0.5O2", "r²SCAN+rVV10": 0.963, "r²SCAN": 0.777, "PBEsol": 0.729, "LDA": 0.821, "one-shot HSE06": 0.741}], "agreement": {"margin": 0.02, "all methods": {"on_each_member's_sign": {"agree": 3, "disagree": 0}, "on_each_pair's_order": {"agree": 1, "disagree": 0, "too_close_to_tell": 2}}, "r²SCAN against r²SCAN+rVV10": {"on_each_member's_sign": {"agree": 3, "disagree": 0}, "on_each_pair's_order": {"agree": 3, "disagree": 0}, "mean_difference": -0.187, "mean_absolute_difference_as_percent_of_the_mean_size": 19.3, "mean_absolute_difference_in_changes_between_members_as_percent_of_their_mean_size": 18.7}, "PBEsol against r²SCAN+rVV10": {"on_each_member's_sign": {"agree": 3, "disagree": 0}, "on_each_pair's_order": {"agree": 2, "disagree": 0, "too_close_to_tell": 1}, "mean_difference": -0.235, "mean_absolute_difference_as_percent_of_the_mean_size": 24.3, "mean_absolute_difference_in_changes_between_members_as_percent_of_their_mean_size": 48.4}, "LDA against r²SCAN+rVV10": {"on_each_member's_sign": {"agree": 3, "disagree": 0}, "on_each_pair's_order": {"agree": 2, "disagree": 0, "too_close_to_tell": 1}, "mean_difference": -0.142, "mean_absolute_difference_as_percent_of_the_mean_size": 14.7, "mean_absolute_difference_in_changes_between_members_as_percent_of_their_mean_size": 48.4}, "one-shot HSE06 against r²SCAN+rVV10": {"on_each_member's_sign": {"agree": 3, "disagree": 0}, "on_each_pair's_order": {"agree": 1, "disagree": 0, "too_close_to_tell": 2}, "mean_difference": -0.225, "mean_absolute_difference_as_percent_of_the_mean_size": 23.3, "mean_absolute_difference_in_changes_between_members_as_percent_of_their_mean_size": 57.1}}}, {"quantity": "the film's energy over the compound's usual crystal, against free H2O at 0 K, in meV per cation", "methods_and_checks": ["Single points, in VASP unless another code is named, on r²SCAN+rVV10 structures that the learned potential PET-MAD searched, at 0 K with static nuclei. One-shot HSE06 is HSE06's energy and levels on r²SCAN+rVV10's orbitals, without self-consistency. It hasn't been checked against measurements. A search with twice the effort, from another seed, found a lower form, by over 0.02 J/m², in 3 of 34 films with an ending or moved ions that keep their phase. The largest gain was 0.09 J/m², or 8% of their mean surface energy. The records give the forms so found, but a film with no such start may have missed as much."], "members": [{"member": "HfO2", "r²SCAN+rVV10": 329.0, "r²SCAN": 291.1, "PBEsol": 271.9, "LDA": 286.9, "one-shot HSE06": 285.2}, {"member": "ZrO2", "r²SCAN+rVV10": 298.4, "r²SCAN": 262.6, "PBEsol": 254.6, "LDA": 269.4, "one-shot HSE06": 268.7}, {"member": "Hf0.5Zr0.5O2", "r²SCAN+rVV10": 311.4, "r²SCAN": 274.7, "PBEsol": 261.6, "LDA": 275.8, "one-shot HSE06": 276.0}], "agreement": {"margin": 3.0, "all methods": {"on_each_member's_sign": {"agree": 3, "disagree": 0}, "on_each_pair's_order": {"agree": 3, "disagree": 0}}, "r²SCAN against r²SCAN+rVV10": {"on_each_member's_sign": {"agree": 3, "disagree": 0}, "on_each_pair's_order": {"agree": 3, "disagree": 0}, "mean_difference": -36.8, "mean_absolute_difference_as_percent_of_the_mean_size": 11.8, "mean_absolute_difference_in_changes_between_members_as_percent_of_their_mean_size": 6.9}, "PBEsol against r²SCAN+rVV10": {"on_each_member's_sign": {"agree": 3, "disagree": 0}, "on_each_pair's_order": {"agree": 3, "disagree": 0}, "mean_difference": -50.2, "mean_absolute_difference_as_percent_of_the_mean_size": 16.1, "mean_absolute_difference_in_changes_between_members_as_percent_of_their_mean_size": 43.5}, "LDA against r²SCAN+rVV10": {"on_each_member's_sign": {"agree": 3, "disagree": 0}, "on_each_pair's_order": {"agree": 3, "disagree": 0}, "mean_difference": -35.6, "mean_absolute_difference_as_percent_of_the_mean_size": 11.4, "mean_absolute_difference_in_changes_between_members_as_percent_of_their_mean_size": 42.8}, "one-shot HSE06 against r²SCAN+rVV10": {"on_each_member's_sign": {"agree": 3, "disagree": 0}, "on_each_pair's_order": {"agree": 3, "disagree": 0}, "mean_difference": -36.3, "mean_absolute_difference_as_percent_of_the_mean_size": 11.6, "mean_absolute_difference_in_changes_between_members_as_percent_of_their_mean_size": 46.1}}}, {"quantity": "the film's gap, in eV", "methods_and_checks": ["Single points, in VASP unless another code is named, on r²SCAN+rVV10 structures that the learned potential PET-MAD searched, at 0 K with static nuclei. One-shot HSE06 is HSE06's energy and levels on r²SCAN+rVV10's orbitals, without self-consistency. The crystals' ionisation energies in HSE06, one-shot or self-consistent, against 9 from photoemission on oxides and GaN: 7% off on average (our mark is 10%), and 3 are too large in size; the changes between them are 71% off (mark 50%), and 24 of 27 go the right way. This missed our marks. A search with twice the effort, from another seed, found a lower form, by over 0.02 J/m², in 3 of 34 films with an ending or moved ions that keep their phase. The largest gain was 0.09 J/m², or 8% of their mean surface energy. The records give the forms so found, but a film with no such start may have missed as much. With hydrogen on the faces, the levels depend on which of several nearly tied arrangements is lowest. In 33 of our first 94 watered films with several forms, those within 0.1 eV of each other differed by over 0.5 eV in the vacuum's step, and by up to 1.9 eV, or 30% of an ionisation energy. One-shot gaps are wider than self-consistent ones by 10% in TiO2, 32% in CeO2, and within 5% of them in our other compounds that had both."], "members": [{"member": "HfO2", "r²SCAN+rVV10": 4.44, "one-shot HSE06": 5.69}, {"member": "ZrO2", "r²SCAN+rVV10": 4.09, "one-shot HSE06": 5.31}, {"member": "Hf0.5Zr0.5O2", "r²SCAN+rVV10": 4.11, "one-shot HSE06": 5.35}], "agreement": {"margin": 0.05, "one-shot HSE06 against r²SCAN+rVV10": {"on_each_member's_sign": {"agree": 3, "disagree": 0}, "on_each_pair's_order": {"agree": 2, "disagree": 0, "too_close_to_tell": 1}, "mean_difference": 1.24, "mean_absolute_difference_as_percent_of_the_mean_size": 29.4, "mean_absolute_difference_in_changes_between_members_as_percent_of_their_mean_size": 8.6}}}, {"quantity": "the crystal's ionisation energy through the film's faces, as their mean, in eV", "methods_and_checks": ["Single points, in VASP unless another code is named, on r²SCAN+rVV10 structures that the learned potential PET-MAD searched, at 0 K with static nuclei. One-shot HSE06 is HSE06's energy and levels on r²SCAN+rVV10's orbitals, without self-consistency. The crystals' ionisation energies in HSE06, one-shot or self-consistent, against 9 from photoemission on oxides and GaN: 7% off on average (our mark is 10%), and 3 are too large in size; the changes between them are 71% off (mark 50%), and 24 of 27 go the right way. This missed our marks. A search with twice the effort, from another seed, found a lower form, by over 0.02 J/m², in 3 of 34 films with an ending or moved ions that keep their phase. The largest gain was 0.09 J/m², or 8% of their mean surface energy. The records give the forms so found, but a film with no such start may have missed as much. With hydrogen on the faces, the levels depend on which of several nearly tied arrangements is lowest. In 33 of our first 94 watered films with several forms, those within 0.1 eV of each other differed by over 0.5 eV in the vacuum's step, and by up to 1.9 eV, or 30% of an ionisation energy. One-shot gaps are wider than self-consistent ones by 10% in TiO2, 32% in CeO2, and within 5% of them in our other compounds that had both."], "members": [{"member": "HfO2", "r²SCAN+rVV10": 6.7, "one-shot HSE06": 7.46}, {"member": "ZrO2", "r²SCAN+rVV10": 6.84, "one-shot HSE06": 7.58}, {"member": "Hf0.5Zr0.5O2", "r²SCAN+rVV10": 6.63, "one-shot HSE06": 7.38}], "agreement": {"margin": 0.05, "one-shot HSE06 against r²SCAN+rVV10": {"on_each_member's_sign": {"agree": 3, "disagree": 0}, "on_each_pair's_order": {"agree": 3, "disagree": 0}, "mean_difference": 0.75, "mean_absolute_difference_as_percent_of_the_mean_size": 11.2, "mean_absolute_difference_in_changes_between_members_as_percent_of_their_mean_size": 9.5}}}, {"quantity": "the energy of the change from the bare film, against free H2O at 0 K, in eV for the whole cell", "methods_and_checks": ["Single points, in VASP unless another code is named, on r²SCAN+rVV10 structures that the learned potential PET-MAD searched, at 0 K with static nuclei. One-shot HSE06 is HSE06's energy and levels on r²SCAN+rVV10's orbitals, without self-consistency. It hasn't been checked against measurements. A search with twice the effort, from another seed, found a lower form, by over 0.02 J/m², in 3 of 34 films with an ending or moved ions that keep their phase. The largest gain was 0.09 J/m², or 8% of their mean surface energy. The records give the forms so found, but a film with no such start may have missed as much."], "members": [{"member": "HfO2", "r²SCAN+rVV10": -4.201, "r²SCAN": -3.831, "PBEsol": -3.736, "LDA": -4.591, "one-shot HSE06": -3.34}, {"member": "ZrO2", "r²SCAN+rVV10": -3.803, "r²SCAN": -3.451, "PBEsol": -3.328, "LDA": -4.175, "one-shot HSE06": -2.988}, {"member": "Hf0.5Zr0.5O2", "r²SCAN+rVV10": -3.965, "r²SCAN": -3.608, "PBEsol": -3.522, "LDA": -4.36, "one-shot HSE06": -3.142}], "agreement": {"margin": 0.03, "all methods": {"on_each_member's_sign": {"agree": 3, "disagree": 0}, "on_each_pair's_order": {"agree": 3, "disagree": 0}}, "r²SCAN against r²SCAN+rVV10": {"on_each_member's_sign": {"agree": 3, "disagree": 0}, "on_each_pair's_order": {"agree": 3, "disagree": 0}, "mean_difference": 0.36, "mean_absolute_difference_as_percent_of_the_mean_size": 9.0, "mean_absolute_difference_in_changes_between_members_as_percent_of_their_mean_size": 4.5}, "PBEsol against r²SCAN+rVV10": {"on_each_member's_sign": {"agree": 3, "disagree": 0}, "on_each_pair's_order": {"agree": 3, "disagree": 0}, "mean_difference": 0.461, "mean_absolute_difference_as_percent_of_the_mean_size": 11.6, "mean_absolute_difference_in_changes_between_members_as_percent_of_their_mean_size": 8.0}, "LDA against r²SCAN+rVV10": {"on_each_member's_sign": {"agree": 3, "disagree": 0}, "on_each_pair's_order": {"agree": 3, "disagree": 0}, "mean_difference": -0.386, "mean_absolute_difference_as_percent_of_the_mean_size": 9.7, "mean_absolute_difference_in_changes_between_members_as_percent_of_their_mean_size": 5.8}, "one-shot HSE06 against r²SCAN+rVV10": {"on_each_member's_sign": {"agree": 3, "disagree": 0}, "on_each_pair's_order": {"agree": 3, "disagree": 0}, "mean_difference": 0.833, "mean_absolute_difference_as_percent_of_the_mean_size": 20.9, "mean_absolute_difference_in_changes_between_members_as_percent_of_their_mean_size": 11.6}}}, {"quantity": "the mean surface stress, in N/m", "methods_and_checks": ["Single points, in VASP unless another code is named, on r²SCAN+rVV10 structures that the learned potential PET-MAD searched, at 0 K with static nuclei. One-shot HSE06 is HSE06's energy and levels on r²SCAN+rVV10's orbitals, without self-consistency. It hasn't been checked against measurements. A search with twice the effort, from another seed, found a lower form, by over 0.02 J/m², in 3 of 34 films with an ending or moved ions that keep their phase. The largest gain was 0.09 J/m², or 8% of their mean surface energy. The records give the forms so found, but a film with no such start may have missed as much."], "members": [{"member": "HfO2", "r²SCAN+rVV10": 3.63}, {"member": "ZrO2", "r²SCAN+rVV10": 3.35}, {"member": "Hf0.5Zr0.5O2", "r²SCAN+rVV10": 3.5}]}, {"quantity": "the vacuum's level beside the polarisation's negative face, over that beside its positive one, in eV", "methods_and_checks": ["Single points, in VASP unless another code is named, on r²SCAN+rVV10 structures that the learned potential PET-MAD searched, at 0 K with static nuclei. One-shot HSE06 is HSE06's energy and levels on r²SCAN+rVV10's orbitals, without self-consistency. It hasn't been checked against measurements. A search with twice the effort, from another seed, found a lower form, by over 0.02 J/m², in 3 of 34 films with an ending or moved ions that keep their phase. The largest gain was 0.09 J/m², or 8% of their mean surface energy. The records give the forms so found, but a film with no such start may have missed as much. With hydrogen on the faces, the levels depend on which of several nearly tied arrangements is lowest. In 33 of our first 94 watered films with several forms, those within 0.1 eV of each other differed by over 0.5 eV in the vacuum's step, and by up to 1.9 eV, or 30% of an ionisation energy."], "members": [{"member": "HfO2", "r²SCAN+rVV10": -0.64, "r²SCAN": -0.63, "PBEsol": -0.63, "LDA": -0.65}, {"member": "ZrO2", "r²SCAN+rVV10": -0.02, "r²SCAN": -0.01, "PBEsol": -0.04, "LDA": -0.06}, {"member": "Hf0.5Zr0.5O2", "r²SCAN+rVV10": -0.68, "r²SCAN": -0.67, "PBEsol": -0.66, "LDA": -0.68}], "agreement": {"margin": 0.05, "all methods": {"on_each_member's_sign": {"agree": 2, "disagree": 0, "too_close_to_tell": 1}, "on_each_pair's_order": {"agree": 2, "disagree": 0, "too_close_to_tell": 1}}, "r²SCAN against r²SCAN+rVV10": {"on_each_member's_sign": {"agree": 2, "disagree": 0, "too_close_to_tell": 1}, "on_each_pair's_order": {"agree": 2, "disagree": 0, "too_close_to_tell": 1}, "mean_difference": 0.01, "mean_absolute_difference_as_percent_of_the_mean_size": 2.2, "mean_absolute_difference_in_changes_between_members_as_percent_of_their_mean_size": 0.0}, "PBEsol against r²SCAN+rVV10": {"on_each_member's_sign": {"agree": 2, "disagree": 0, "too_close_to_tell": 1}, "on_each_pair's_order": {"agree": 2, "disagree": 0, "too_close_to_tell": 1}, "mean_difference": 0.00333, "mean_absolute_difference_as_percent_of_the_mean_size": 3.7, "mean_absolute_difference_in_changes_between_members_as_percent_of_their_mean_size": 6.1}, "LDA against r²SCAN+rVV10": {"on_each_member's_sign": {"agree": 2, "disagree": 0, "too_close_to_tell": 1}, "on_each_pair's_order": {"agree": 2, "disagree": 0, "too_close_to_tell": 1}, "mean_difference": -0.0167, "mean_absolute_difference_as_percent_of_the_mean_size": 3.7, "mean_absolute_difference_in_changes_between_members_as_percent_of_their_mean_size": 6.1}}}, {"quantity": "the polar shift in the film's middle, as a percentage of the crystal's", "methods_and_checks": ["Single points, in VASP unless another code is named, on r²SCAN+rVV10 structures that the learned potential PET-MAD searched, at 0 K with static nuclei. One-shot HSE06 is HSE06's energy and levels on r²SCAN+rVV10's orbitals, without self-consistency. It hasn't been checked against measurements. A search with twice the effort, from another seed, found a lower form, by over 0.02 J/m², in 3 of 34 films with an ending or moved ions that keep their phase. The largest gain was 0.09 J/m², or 8% of their mean surface energy. The records give the forms so found, but a film with no such start may have missed as much. With hydrogen on the faces, the levels depend on which of several nearly tied arrangements is lowest. In 33 of our first 94 watered films with several forms, those within 0.1 eV of each other differed by over 0.5 eV in the vacuum's step, and by up to 1.9 eV, or 30% of an ionisation energy."], "members": [{"member": "HfO2", "r²SCAN+rVV10": 103.0}, {"member": "ZrO2", "r²SCAN+rVV10": 104.0}, {"member": "Hf0.5Zr0.5O2", "r²SCAN+rVV10": 104.0}]}]}